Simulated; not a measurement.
{"formula": "ZrRu", "space_group": "Pm-3m", "property": "relaxed structure and ground state", "method": {"name": "vdW-DF3-opt2", "program": "VASP 6.6.1", "in_general": "The crystal is relaxed with density functional theory in VASP, a plane-wave PAW code, using vdW-DF3-opt2, a nonlocal van der Waals functional, with spin. DFT starts from a learned potential's guess (PET-MAD or PET-OMat) where that lies near the starting structure, and from the starting structure too where the guess goes far. A few collinear magnetic orders are tried wherever a moment survives, and the relaxation keeps the starting symmetry unless such an order lowers it. All this is at 0 K, for perfectly ordered crystals, without zero-point energy, spin–orbit coupling or a Hubbard U. VASP gives the energies, forces and stresses, and our own optimiser moves the atoms and the cell, with the stress corrected for the finite cutoff."}, "structure": {"cell": {"a": 3.249}, "sites": [["Zr", "1a", 0, 0, 0], ["Ru", "1b", 0.5, 0.5, 0.5]], "relaxed_in": "vdW-DF3-opt2", "starting_structure": "a measured one from the Crystallography Open Database", "before_relaxation": {"space_group": "Pm-3m", "cell": {"a": 3.25}, "sites": [["Zr", "1a", 0, 0, 0], ["Ru", "1b", 0.5, 0.5, 0.5]]}}, "values": {"volume_Å3_per_atom": 17.14, "density_g_per_cm3": 9.31, "formation_energy_eV_per_atom": -0.666, "band_gap_eV": 0.0, "magnetic_order": "none"}, "measured": ["Measured at an unlisted temperature: a = 3.250 Å (Zeitschrift für Metallkunde 54, 455, 1963; COD 1539013). The relaxed volume is 0.1% smaller."], "notes_on_the_results": {"notes": ["Relaxed ZrRu: space group Pm-3m, 2 atoms in the primitive cell, 17.14 Å³ per atom, 9.31 g/cm³", "Neighbours: Zr has 8 Ru at 2.81 Å and 6 Zr at 3.25 Å. Ru has 8 Zr at 2.81 Å and 6 Ru at 3.25 Å.", "Formation energy: −0.666 eV per atom, from hcp Zr (space group P6_3/mmc) and hcp Ru (space group P6_3/mmc).", "Magnetism: no moments. No lower state came from starting with parallel spins.", "Band gap (vdW-DF3-opt2): none, so it is a metal. Its electrons could fill whole bands, but these overlap the next by at least 1.55 eV. The density of states at the Fermi level, averaged over about 0.1 eV, is 0.28 per eV per atom."]}, "run_times": {"this_calculation": ["VASP, vdW-DF3-opt2 single point, 3 runs (2 atoms, light settings): from 12 s (1,024 k-points) to 18 s (128 k-points, spin-polarised) on 16 vCPUs, summing to 47 s.", "The learned potential PET-OMat, finite-difference Hessian to precondition DFT's relaxation, 2 runs (2 atoms): 7 to 9 s each on 4 vCPUs (AMD EPYC).", "VASP, vdW-DF3-opt2 relaxation, 2 runs (2 atoms, 3 steps): 50 s (1,372 k-points) and 57 s (3,456 k-points) on 16 vCPUs (AMD EPYC).", "VASP, vdW-DF3-opt2 single point with band energies (2 atoms, 1,372 k-points, bands at 140 k-points): 28 s on 16 vCPUs (AMD EPYC).", "Together these used 50 vCPU-minutes."]}}